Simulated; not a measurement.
{"formula": "Fe7Zn", "space_group": "I4/mmm", "property": "surface energy and work function", "of": {"face": "(1 0 1)", "terminations": ["Zn, with Fe at 0.49 Å beneath it as cut", "Fe, with Fe at 0.47 Å, Fe at 0.94 Å, Fe at 1.43 Å, Fe at 1.91 Å, Fe at 2.38 Å and Fe at 2.86 Å beneath it as cut"]}, "method": {"name": "r²SCAN on a slab", "program": "dft", "known_error": "In our r²SCAN tests on four faces of Fe and Ni, work functions were 0.25 to 1.0 eV too low, and Fe's mean surface energy matched measurement; other magnets' are untested."}, "notes": ["The slab was started in the crystal's magnetic order, and no other was tried at the face.", "The surface stress is rough: in our test on one face of a metal, it went from 0.8 to 1.9 N/m with the mesh and the thickness.", "The moments are sizes, for each element's outermost atoms, however deep those lie. Each is within a sphere whose radius is about 0.4 of its atom's shortest bond, so a change in that bond at the face changes the value by that alone.", "The cut breaks 52.3 Fe–Fe (2.47 to 2.93 Å) and 28.2 Fe–Zn (2.50 to 2.90 Å) bonds per nm², for the two new faces together.", "The slab's two sides differ, so its energy and stress are their means, and any pair of numbers is in the order of the terminations.", "The slab is bare and stoichiometric. A learned potential (PET-OMat) chose its cut and starting positions, from which r²SCAN relaxed it, with its middle held. A reconstruction may have been missed, and no other thickness was tried.", "The remaining notes are on the crystal's structure and ground state.", "r²SCAN puts the magnetic metals Cr, Fe and Co too low in energy beside many of their compounds, so one that has been made can seem unstable, most of all where that element is among its competing phases.", "r²SCAN can give a metal moments that are too large, or that the real one lacks, and can choose the wrong order."], "structure": {"cell": {"a": 4.057, "c": 11.557}, "sites": [["Fe", "2a", 0, 0, 0], ["Fe", "4e", 0, 0, 0.2491], ["Fe", "8g", 0, 0.5, 0.1269], ["Zn", "2b", 0, 0, 0.5]], "relaxed_in": "r²SCAN", "starting_structure": "a calculated one from the Alexandria database", "slab": {"atoms": 24, "thickness_A": 11.5, "surface_cell": {"a": 4.06, "b": 6.45, "gamma": 108.3}}}, "values": {"mean_surface_energy_J_per_m2": 2.42, "work_function_eV": [4.52, 4.04], "mean_tensile_surface_stress_averaged_over_directions_N_per_m": 1.8, "outer_atoms_move_out_from_slab_middle_A": [{"Zn": -0.06}, {"Fe": -0.18}], "moment_within_spheres_of_topmost_atoms_μB": [{"Fe": 2.89}, {"Fe": 3.06}], "their_moment_within_spheres_in_the_crystal_μB": [{"Fe": 2.78}, {"Fe": 2.78}]}, "ground_state": {"method": "r²SCAN", "program": "dft", "energy_above_hull_meV_per_atom": 18, "magnetic_order": "ferromagnetic"}, "notes_on_the_results": {"notes": ["Another cut of this face gives 2.42 J/m²."]}, "run_times": {"this_property": ["The learned potential PET-OMat, first guess at the structure, which DFT may not use (8 atoms): 8 s on 4 vCPUs (Intel Xeon).", "The learned potential PET-OMat, screening and relaxations of candidate slabs, 3 runs (at most 96 atoms): from 35 s (1 face) to 2.4 min (14 faces) on 16 vCPUs (AMD EPYC), summing to 3.7 min.", "r²SCAN relaxation in a fixed cell, 4 runs (spin-polarised, cell with vacuum): from 3.8 min (16 atoms, 81 k-points, 4 steps) to 9.5 min (48 atoms, 27 k-points, 4 steps) on 16 vCPUs, summing to 28 min.", "r²SCAN single point, 8 runs (spin-polarised): from 64 s (16 atoms, 196 k-points, cell with vacuum) to 23 min (48 atoms, 70 k-points, cell with vacuum) on 16 vCPUs, summing to 51 min.", "Together these used 22 vCPU-hours.", "These runs were for 4 cuts of its faces together."]}}